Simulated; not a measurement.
{"formula": "C16H26N2O7", "space_group": "P1", "property": "spin–orbit splittings at the band edges", "method": {"name": "r²SCAN with spin–orbit coupling", "program": "dft", "known_error": "In our tests on 11 semiconductors with no atom heavier than tellurium, r²SCAN's split-off energies were typically 5% under the measured ones (in Carrier and Wei, arXiv:cond-mat/0403409), while its gaps are usually too narrow, and its spin splittings have had only one test against measurement (Sakano et al., arXiv:1205.3005)."}, "notes": ["The bands, and so the gap, were made self-consistent with spin–orbit coupling, with no atom moved.", "Coordinates of k are in the reciprocal axes of the conventional cell.", "The remaining notes are on the crystal's structure and ground state.", "The gap in r²SCAN+rVV10 is typically 20 to 30% too narrow, by our tests."], "structure": {"cell": {"a": 7.381, "b": 7.415, "c": 7.914, "alpha": 75.16, "beta": 87.96, "gamma": 83.6}, "sites": [["C", "1a", 0, 0, 0], ["C", "1a", 0.0026, 0.4665, 0.2293], ["C", "1a", 0.0992, 0.8299, 0.5533], ["C", "1a", 0.1961, 0.5047, 0.2545], ["C", "1a", 0.2833, 0.8317, 0.6262], ["C", "1a", 0.3057, 0.323, 0.3545], ["C", "1a", 0.4436, 0.2204, 0.8603], ["C", "1a", 0.492, 0.376, 0.3851], ["C", "1a", 0.6415, 0.2142, 0.9084], ["C", "1a", 0.7738, 0.1695, 0.7696], ["C", "1a", 0.7725, 0.8127, 0.4062], ["C", "1a", 0.811, 0.7051, 0.575], ["C", "1a", 0.8711, 0.055, 0.1381], ["C", "1a", 0.8998, 0.9284, 0.3196], ["C", "1a", 0.9718, 0.1475, 0.8265], ["C", "1a", 0.9751, 0.714, 0.6495], ["H", "1a", 0.0086, 0.2817, 0.8413], ["H", "1a", 0.0069, 0.6319, 0.7813], ["H", "1a", 0.0609, 0.1094, 0.7252], ["H", "1a", 0.1393, 0.9871, 0.047], ["H", "1a", 0.1918, 0.6061, 0.3341], ["H", "1a", 0.1892, 0.5752, 0.0056], ["H", "1a", 0.2183, 0.0983, 0.3062], ["H", "1a", 0.2393, 0.2799, 0.4827], ["H", "1a", 0.2759, 0.8184, 0.7668], ["H", "1a", 0.3457, 0.9584, 0.5624], ["H", "1a", 0.3736, 0.7124, 0.6043], ["H", "1a", 0.3528, 0.2461, 0.9652], ["H", "1a", 0.4144, 0.3329, 0.7423], ["H", "1a", 0.4187, 0.0879, 0.8332], ["H", "1a", 0.5021, 0.6725, 0.045], ["H", "1a", 0.5914, 0.1062, 0.172], ["H", "1a", 0.6487, 0.9383, 0.0627], ["H", "1a", 0.6459, 0.8018, 0.3464], ["H", "1a", 0.6672, 0.3465, 0.9362], ["H", "1a", 0.7161, 0.6376, 0.0393], ["H", "1a", 0.7566, 0.3389, 0.3412], ["H", "1a", 0.7128, 0.6147, 0.645], ["H", "1a", 0.7411, 0.0401, 0.74], ["H", "1a", 0.7511, 0.2823, 0.6508], ["H", "1a", 0.8927, 0.197, 0.1422], ["H", "1a", 0.9739, 0.8617, 0.9865], ["O", "1a", 0.2799, 0.5776, 0.091], ["O", "1a", 0.3163, 0.1821, 0.2637], ["O", "1a", 0.5057, 0.4965, 0.4631], ["O", "1a", 0.6123, 0.7339, 0.0092], ["O", "1a", 0.6281, 0.2881, 0.3196], ["O", "1a", 0.9219, 0.3862, 0.3664], ["O", "1a", 0.9414, 0.513, 0.0766], ["N", "1a", 0.06, 0.9369, 0.392], ["N", "1a", 0.6784, 0.0679, 0.0793]], "relaxed_in": "r²SCAN+rVV10", "starting_structure": "a measured one from the Crystallography Open Database"}, "values": {"r²SCAN_gap_without_the_coupling_eV": 4.23, "r²SCAN_gap_with_the_coupling_eV": 4.23, "valence_top_at": "zone-boundary point k = (0.5, 0.5, 0)", "conduction_bottom_at": "zone-boundary point k = (0.5, 0, 0.5)", "valence_spin_splitting_meV": 0, "valence_spin_splitting_coefficient_α_eV_Å": "under 0.05", "conduction_spin_splitting_meV": 0, "conduction_spin_splitting_coefficient_α_eV_Å": "under 0.05"}, "ground_state": {"method": "r²SCAN+rVV10", "program": "dft", "energy_above_hull_meV_per_atom": 128, "magnetic_order": "none"}, "notes_on_the_results": {"notes": ["Without the coupling, neither edge is a threefold level that lies clear of the other bands, so no split-off energy is given.", "Spins at the valence edge: the band's two branches lie within 1 meV of each other. Near the zone-boundary point k = (0.5, 0.5, 0) they have no splitting that is linear in k, or one with a coefficient under 0.05 eV Å.", "Spins at the conduction edge: the band's two branches lie within 1 meV of each other. Near the zone-boundary point k = (0.5, 0, 0.5) they have no splitting that is linear in k, or one with a coefficient under 0.05 eV Å."]}, "run_times": {"this_property": ["r²SCAN single point, 2 runs (51 atoms): 6 s (3×3×3 k-mesh) and 26 s (96 k-points) on 16 vCPUs (AMD EPYC).", "r²SCAN single point with band energies, 2 runs (51 atoms, 3×3×3 k-mesh): 25 s (bands at 74 k-points) and 34 s (bands at 104 k-points) on 16 vCPUs (AMD EPYC).", "r²SCAN+SOC single point with band energies (51 atoms, 3×3×3 k-mesh, with a search for the band edges over many further k-points): 1.8 min on 16 vCPUs (AMD EPYC).", "Together these used 53 vCPU-minutes."]}}